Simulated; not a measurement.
{"formula": "NaCaMnH6", "space_group": "F-43m", "property": "relaxed structure and formation energy", "method": {"name": "r²SCAN", "program": "dft", "known_error": "On compounds other than oxides and halides in our tests, it missed measured formation enthalpies by 0.06 eV per atom and volumes by 1.6% on average. Its competing phases and elements may have used any of our builds. Put on one zero, their energies agreed within 0.13 meV per atom in nine of ten, but about one magnetic run in fifty ended in another state."}, "notes": ["A learned potential took the relaxation's first steps, and DFT finished it. No distortion of lower symmetry was looked for, except any that an order of spins or orbitals brings, so the crystal may be unstable against one.", "The hull is built from a list of measured and predicted phases of these elements, in the same method. Most of those were relaxed by a learned potential and then loosely by DFT, which in a few left the potential's cell as it was.", "In our tests the cohesive energies of 22 transition metals missed by 0.4 eV per atom on average, and a compound carries its elements' errors in proportion.", "The formation energy leaves out zero-point energy, which matters with so much hydrogen.", "Our list of phases has no other structure of this formula, so none was compared.", "Its gap is called direct or indirect in the zone of the magnetic cell, which is twice as large as the crystal's primitive cell and folds its bands.", "r²SCAN can choose the wrong magnetic order, or give one to a crystal that really has none."], "caution": "Some of these results are doubtful; see the notes after them.", "values": {"formation_energy_eV_per_atom": -0.336, "energy_above_hull_meV_per_atom": 10, "cohesive_energy_eV_per_atom": 2.6, "band_gap_eV": 0.72, "gap_is_direct": true, "least_direct_gap_eV": 0.72, "density_g_per_cm3": 2.27, "volume_Å3_per_atom": 10.06, "magnetic_order": "antiferromagnetic", "kind_of_order_is_decided_in_this_method": true, "net_moment_μB_per_formula_unit": 0.0, "dimensions_of_bonding": 3, "is_polar": false, "nearest_neighbours_Å": {"Mn–H": 1.64, "Ca–H": 2.52, "Na–H": 2.52}, "neighbours": {"Na": "12 H at 2.52 Å [NaH₁₂ cuboctahedron]", "Ca": "12 H at 2.52 Å [CaH₁₂ cuboctahedron]", "Mn": "6 H at 1.64 Å [MnH₆ octahedron]", "H": "1 Mn at 1.64 Å, 2 Na at 2.52 Å and 2 Ca at 2.52 Å"}, "shortest_distances_of_other_pairs_Å": {"Na–Mn": 3.09, "Ca–Mn": 3.09, "Na–Ca": 3.56}, "lowest_mixture_of_other_formulas": [{"formula": "Ca2MnH6", "space_group": "Fm-3m", "share_of_atoms": 0.5, "formation_energy_eV_per_atom": -0.52, "structure_is_by_analogy": true}, {"formula": "Na3MnH7", "space_group": "P4_2/mnm", "share_of_atoms": 0.306, "formation_energy_eV_per_atom": -0.199, "structure_is_by_analogy": true}, {"formula": "NaMnH3", "space_group": "R-3m", "share_of_atoms": 0.139, "formation_energy_eV_per_atom": -0.179, "structure_is_from": "Alexandria"}, {"formula": "H2", "share_of_atoms": 0.056}], "energy_above_that_mixture_meV_per_atom": 10}, "structure": {"cell": {"a": 7.129}, "sites": [["Na", "4a", 0, 0, 0], ["Ca", "4b", 0.5, 0.5, 0.5], ["Mn", "4c", 0.25, 0.25, 0.25], ["H", "24g", 0.0204, 0.25, 0.25]], "relaxed_in": "r²SCAN", "before_relaxation": {"source": "a calculated one, made by putting other elements into a structure from the Materials Project or the Crystallography Open Database and relaxing it with the learned potential PET-OMat", "space_group": "F-43m", "cell": {"a": 7.161}, "sites": [["Na", "4a", 0, 0, 0], ["Ca", "4b", 0.5, 0.5, 0.5], ["Mn", "4c", 0.25, 0.25, 0.25], ["H", "24g", 0.0196, 0.25, 0.25]]}}, "notes_on_the_results": {"notes": ["Through its 12 H, Na shares faces with 6 Ca and 4 Mn, and corners with 12 Na. Through its 12 H, Ca shares faces with 6 Na and 4 Mn, and corners with 12 Ca. Through its 6 H, Mn shares faces with 4 Na and 4 Ca.", "The formation energy is relative to bcc Na, fcc Ca, antiferromagnetic δ-Mn (lower in r²SCAN than its usual form) and H₂ molecules.", "In its magnetic order, a distortion strains the crystal by up to 2.8% and shifts atoms by up to 0.05 Å, which is averaged out in the structure that is given.", "Without a U, the gap in r²SCAN of a compound with moments on an open d shell can be several times too narrow."]}, "run_times": {"relaxation_and_ground_state": ["r²SCAN single point, 8 runs (9 atoms, spin-polarised): from 12 s (5×5×5 k-mesh) to 32 s (1,024 k-points) on 4 vCPUs (Intel Xeon), summing to 2.4 min.", "r²SCAN single point, 3 runs (spin-polarised, light settings): from 11 s (18 atoms, 256 k-points) to 25 s (36 atoms, 128 k-points) on 16 vCPUs (Intel Xeon), summing to 48 s.", "r²SCAN relaxation (9 atoms, 432 k-points, spin-polarised, 5 steps): 56 s on 4 vCPUs (Intel Xeon).", "r²SCAN single point, 5 runs: from 6 s (9 atoms, 7×7×7 k-mesh, light settings) to 45 s (18 atoms, 200 k-points, spin-polarised) on 4 vCPUs (Intel Xeon), summing to 2.2 min.", "r²SCAN single point (18 atoms, 216 k-points, spin-polarised, light settings): 8 s on 16 vCPUs (Intel Xeon).", "r²SCAN relaxation (18 atoms, 96 k-points, spin-polarised, 5 steps): 11 s on 16 vCPUs (Intel Xeon).", "r²SCAN single point with band energies (18 atoms, 200 k-points, bands at 90 k-points, spin-polarised): 31 s on 16 vCPUs (Intel Xeon).", "r²SCAN single point with band energies (18 atoms, 200 k-points, bands at 3 k-points, spin-polarised): 35 s on 4 vCPUs (Intel Xeon).", "Together these used 50 vCPU-minutes."]}}